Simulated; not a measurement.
{"formula": "Pd3Pb", "space_group": "Pm-3m", "property": "relaxed structure and ground state", "method": {"name": "SCAN", "program": "VASP 6.6.1", "in_general": "The crystal is relaxed with density functional theory in VASP, a plane-wave PAW code, using SCAN, a meta-GGA functional, with spin. DFT starts from a learned potential's guess (PET-MAD or PET-OMat) where that lies near the starting structure, and from the starting structure too where the guess goes far. A few collinear magnetic orders are tried wherever a moment survives, and the relaxation keeps the starting symmetry unless such an order lowers it. All this is at 0 K, for perfectly ordered crystals, without zero-point energy, spin–orbit coupling, a Hubbard U or long-range dispersion forces. VASP gives the energies, forces and stresses, and our own optimiser moves the atoms and the cell, with the stress corrected for the finite cutoff."}, "values": {"volume_Å3_per_atom": 16.71, "density_g_per_cm3": 13.08, "formation_energy_eV_per_atom": -0.259, "band_gap_eV": 0.0, "magnetic_order": "none"}, "structure": {"cell": {"a": 4.058}, "sites": [["Pd", "3c", 0, 0.5, 0.5], ["Pb", "1a", 0, 0, 0]], "relaxed_in": "SCAN", "starting_structure": "a measured one from the Crystallography Open Database", "before_relaxation": {"space_group": "Pm-3m", "cell": {"a": 4.014}, "sites": [["Pd", "3c", 0, 0.5, 0.5], ["Pb", "1a", 0, 0, 0]]}}, "measured": ["Measured at an unlisted temperature: a = 4.014 Å (Zeitschrift für Metallkunde 37, 137, 1946; COD 1538795). Cells that old were often given in kX units, and so may be 0.2% too short. The relaxed volume is 3.3% larger."], "notes_on_the_results": {"notes": ["Relaxed Pd₃Pb: space group Pm-3m, 4 atoms in the primitive cell, 16.71 Å³ per atom, 13.08 g/cm³", "Neighbours: Pd has 8 Pd at 2.87 Å and 4 Pb at 2.87 Å [cuboctahedron]. Pb has 12 Pd at 2.87 Å [cuboctahedron].", "Formation energy: −0.259 eV per atom, from fcc Pd (space group Fm-3m, ferromagnetic in SCAN, unlike the real metal) and fcc Pb (space group Fm-3m).", "Magnetism: no moments. No lower state came from starting with parallel spins.", "Band gap (SCAN): none, as the valence and conduction bands overlap, by at least 0.58 eV. The density of states at the Fermi level, averaged over about 0.1 eV, is 0.20 per eV per atom."]}, "run_times": {"this_calculation": ["VASP, SCAN single point, 3 runs (4 atoms, light settings): from 41 s (5×5×5 k-mesh, spin-polarised) to 65 s (500 k-points, spin-polarised) on 4 vCPUs (AMD EPYC), summing to 2.5 min.", "The learned potential PET-OMat, finite-difference Hessian to precondition DFT's relaxation, 2 runs (4 atoms): 7 to 13 s each on 4 vCPUs (AMD EPYC).", "VASP, SCAN relaxation (4 atoms, 250 k-points, 3 steps): 1.9 min on 4 vCPUs (AMD EPYC).", "VASP, SCAN relaxation (4 atoms, 13×13×13 k-mesh, 3 steps): 2.1 min on 16 vCPUs (AMD EPYC).", "VASP, SCAN single point with band energies (4 atoms, 686 k-points, bands at 294 k-points): 6.0 min on 4 vCPUs (AMD EPYC).", "Together these used 76 vCPU-minutes."]}}